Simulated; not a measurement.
{"formula": "Ti3Pd2Zn3", "space_group": "Immm", "property": "relaxed structure and formation energy", "method": {"name": "r²SCAN", "program": "dft", "known_error": "On alloys and other crystals with few anions or none in our tests, it missed measured formation enthalpies by 0.05 eV per atom and volumes by 1.5% on average. Its competing phases and elements may have used any of our builds. Put on one zero, their energies agreed within 0.13 meV per atom in nine of ten, but about one magnetic run in fifty ended in another state."}, "notes": ["A learned potential took the relaxation's first steps, and DFT finished it. No distortion of lower symmetry was looked for, except any that an order of spins or orbitals brings, so the crystal may be unstable against one.", "The hull is built from a list of measured and predicted phases of these elements, in the same method. Most of those were relaxed by a learned potential and then loosely by DFT, which in a few left the potential's cell as it was.", "In our tests the cohesive energies of 22 transition metals missed by 0.4 eV per atom on average, and a compound carries its elements' errors in proportion.", "The states at the Fermi level are averaged over about 0.1 eV.", "A label such as Ti1 counts that element's sites, in the structure's order.", "The formation energy is relative to ω-Ti (lower in r²SCAN than its usual form), fcc Pd (ferromagnetic in r²SCAN, unlike the real metal; the moments lower that metal by about 10 meV per Pd atom) and hcp Zn.", "Our list of phases has no other structure of this formula, so none was compared.", "r²SCAN can give a metal moments that are too large, or that the real one lacks, and can choose the wrong order."], "caution": "Some of these results are doubtful; see the notes after them.", "values": {"formation_energy_eV_per_atom": -0.413, "energy_above_hull_meV_per_atom": 46, "cohesive_energy_eV_per_atom": 3.75, "band_gap_eV": 0.0, "states_at_fermi_level_per_eV_per_atom": 0.43, "unenhanced_sommerfeld_coefficient_mJ_per_K2_per_mol_of_atoms": 1.02, "density_g_per_cm3": 7.66, "volume_Å3_per_atom": 14.98, "magnetic_order": "antiferromagnetic", "kind_of_order_is_decided_in_this_method": true, "net_moment_μB_per_formula_unit": 0.0, "dimensions_of_bonding": 3, "is_polar": false, "nearest_neighbours_Å": {"Pd–Zn": 2.69, "Ti–Pd": 2.7, "Ti–Zn": 2.76}, "neighbours": {"Ti1": "8 Zn (4 at 2.76 and 4 at 2.77 Å) and 4 Ti at 2.86 Å [cuboctahedron]", "Ti2": "4 Pd at 2.70 Å, 6 Zn (4 at 2.77 and 2 at 2.80 Å) and 2 Ti at 2.86 Å [cuboctahedron]", "Pd": "4 Zn (2 at 2.69 and 2 at 2.80 Å), 4 Ti at 2.70 Å and 4 Pd at 2.77 Å [cuboctahedron]", "Zn1": "8 Ti (4 at 2.77 and 4 at 2.80 Å) and 4 Zn at 2.82 Å [cuboctahedron]", "Zn2": "4 Pd (2 at 2.69 and 2 at 2.80 Å), 6 Ti (2 at 2.76 and 4 at 2.77 Å) and 2 Zn at 2.82 Å [cuboctahedron]"}, "lowest_mixture_of_other_formulas": [{"formula": "TiPdZn", "space_group": "P6_3/mmc", "share_of_atoms": 0.75, "formation_energy_eV_per_atom": -0.524, "structure_is_by_analogy": true}, {"formula": "TiZn", "space_group": "P4/mmm", "share_of_atoms": 0.25, "formation_energy_eV_per_atom": -0.263, "structure_is_by_analogy": true}], "energy_above_that_mixture_meV_per_atom": 46}, "structure": {"cell": {"a": 3.839, "b": 4.001, "c": 15.607}, "sites": [["Ti", "2a", 0, 0, 0], ["Ti", "4j", 0.5, 0, 0.3693], ["Pd", "4i", 0, 0, 0.2473], ["Zn", "2c", 0.5, 0.5, 0], ["Zn", "4j", 0.5, 0, 0.127]], "relaxed_in": "r²SCAN", "before_relaxation": {"source": "a calculated one from the Alexandria database", "space_group": "Immm", "cell": {"a": 3.833, "b": 4.069, "c": 15.685}, "sites": [["Ti", "2a", 0, 0, 0], ["Ti", "4j", 0.5, 0, 0.3697], ["Pd", "4i", 0, 0, 0.2469], ["Zn", "2c", 0.5, 0.5, 0], ["Zn", "4j", 0.5, 0, 0.1266]]}}, "notes_on_the_results": {"notes": ["A non-collinear magnetic order, of which none was calculated, is likely to be lower.", "In its magnetic order, a distortion strains the crystal by up to 0.2%, which is averaged out in the structure that is given."]}, "run_times": {"relaxation_and_ground_state": ["The learned potential PET-MAD, first guess at the structure, which DFT may not use (8 atoms): 15 s on 4 vCPUs (AMD EPYC).", "r²SCAN single point, 8 runs (8 atoms): from 13 s (392 k-points, light settings) to 29 s (392 k-points, spin-polarised, light settings) on 4 vCPUs, summing to 3.1 min.", "r²SCAN single point, 11 runs (spin-polarised): from 13 s (16 atoms, 196 k-points, light settings) to 36 s (16 atoms, 200 k-points, light settings) on 16 vCPUs (AMD EPYC), summing to 4.0 min.", "r²SCAN relaxation, 2 runs (spin-polarised): 18 s (8 atoms, 320 k-points, 6 steps) and 26 s (16 atoms, 160 k-points, 5 steps) on 16 vCPUs (AMD EPYC).", "r²SCAN single point with band energies (16 atoms, 400 k-points, bands at 239 k-points, spin-polarised): 64 s on 16 vCPUs (AMD EPYC).", "Together these used 1.8 vCPU-hours."]}}